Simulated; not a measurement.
{"formula": "La12Fe6Bi", "space_group": "Im-3", "property": "Bader charges", "method": {"name": "r²SCAN, with Bader's analysis of the density", "program": "our DFT code", "known_error": "In our tests on over 100 crystals, our DFT code's and VASP's mean charges of an element differed by 0.01 e in the median, and by about 0.3 e at most, in perchlorates, where our DFT code's match a calculation with all the electrons."}, "notes": ["Sites are numbered by element in the order of the structure's list, and are given only where an element's atoms differ by 0.05 e or more.", "A range is over the atoms of one site, which the magnetic order or its distortion makes unlike.", "A Bader charge is not an oxidation state: in a salt it's usually smaller, and in an alloy it also counts how the atoms share the space.", "Our own script averages the atoms' charges, and gives any maximum of the density on a bond between two like atoms of a non-metal or metalloid to those atoms.", "Electrons between the atoms, as in an electride, count as an atom's unless the density has a maximum there.", "The values leave out spin–orbit coupling.", "The remaining notes are on the crystal's structure and ground state.", "r²SCAN puts the magnetic metals Cr, Fe and Co too low in energy beside many of their compounds, so one that has been made can seem unstable, most of all where that element is among its competing phases.", "A non-collinear magnetic order, of which none was calculated, may be lower.", "r²SCAN can give a metal moments that are too large, or that the real one lacks, and can choose the wrong order."], "caution": "The crystal's structure or ground state is in some doubt; see the notes after the results.", "structure": {"cell": {"a": 10.367}, "sites": [["La", "24g", 0, 0.1971, 0.305], ["Fe", "12e", 0.1081, 0, 0.5], ["Bi", "2a", 0, 0, 0]], "relaxed_in": "r²SCAN", "starting_structure": "a guess, made by putting other elements into a known structure and scaling its cell"}, "values": {"mean_charges_e": {"La": 0.81, "Fe": -1.27, "Bi": -1.74}, "charges_of_unlike_sites_e": {"La": {"from": 0.77, "to": 0.83}}, "mean_basin_volumes_Å3": {"La": 29.5, "Fe": 24.7, "Bi": 50.0}, "electrons_outside_the_atoms_per_formula_unit": 0.39}, "ground_state": {"method": "r²SCAN", "program": "our DFT code", "energy_above_hull_meV_per_atom": 166, "magnetic_order": "ferrimagnetic", "kind_of_order_is_decided_in_this_method": false}, "notes_on_the_results": {"notes": ["The density has maxima away from the nuclei, whose 0.39 electrons per formula unit belong to no atom.", "The remaining notes are on the crystal's structure and ground state.", "The magnetic order is undecided, since the lowest states are too close to rank with confidence.", "In its magnetic order, a distortion strains the crystal by up to 2.1% and shifts atoms by up to 0.10 Å, which is averaged out in the structure that is given."]}, "run_times": {"this_property": ["Our DFT code, r²SCAN single point with Bader charges (19 atoms, 6×6×6 k-mesh, spin-polarised): 4.3 min on 16 vCPUs (Intel Xeon)."]}}